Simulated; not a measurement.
{"formula": "V6CoAs", "space_group": "Pm-3", "property": "optical response and colour of a metal", "method": {"name": "r²SCAN", "program": "dft", "known_error": "In our tests on 21 metals, its reflectance near 633 nm missed the measured one by 4 percentage points in the median, but by 19 to 28 in copper, TiN and AuAl₂, and in an earlier test by 38 in VN."}, "notes": ["The spectrum is that of independent particles, without local fields or spin–orbit coupling. The free electrons' damping isn't calculated, but taken as 0.1 eV. The transitions between bands are smeared by 0.1 eV, and their lifetimes, which would smooth peaks and dips, are left out.", "A reflectance is a flat surface's at normal incidence, and the colour is that of its mirror reflection in daylight. They and ε are means over polarisations. The film is free-standing and has that mean ε, and the sunlight is AM1.5G. The sphere is far smaller than the wavelength, and a value for a range is a mean over photon energy.", "These are the figures of the magnetic order that is given, and can change much with that order. The plasma energy and colour can be far off if the moments are false.", "The lowest plasmon is taken as the first energy at which ε₁ rises through zero with an ε₂ under 2, or under 5 if that zero is sharp. The strongest peak of energy loss can lie far higher. Over 8 eV ε₁ often grazes zero, so the plasmon can be many eV wide, and another zero could have counted. Its energy hasn't been tested against measurement.", "The remaining notes are on the crystal's structure and ground state.", "r²SCAN puts the magnetic metals Cr, Fe and Co too low in energy beside many of their compounds, so one that has been made can seem unstable, most of all where that element is among its competing phases.", "r²SCAN can give a metal moments that are too large, or that the real one lacks, and can choose the wrong order."], "caution": "The crystal's structure or ground state is in some doubt; see the notes after the results.", "structure": {"cell": {"a": 4.677}, "sites": [["V", "6f", 0.2443, 0, 0.5], ["Co", "1a", 0, 0, 0], ["As", "1b", 0.5, 0.5, 0.5]], "relaxed_in": "r²SCAN", "starting_structure": "a calculated one from the Open Quantum Materials Database"}, "values": {"unscreened_plasma_energy_of_free_electrons_eV": 2.9, "lowest_plasmon_eV": 20.89, "interband_onset_eV": null, "reflectance_percent": {"450 nm": 62, "550 nm": 64, "633 nm": 65, "650 nm": 66}, "permittivity_at_633_nm": {"ε1": -6.8, "ε2": 32}, "interband_ε2": {"0.5 eV": 96, "0.75 eV": 60, "1 eV": 56, "1.25 eV": 64, "1.5 eV": 55, "2 eV": 31, "3 eV": 18, "5 eV": 12}, "plasmonic_quality_−ε1/ε2_at_633_nm": 0.21, "colour_CIELAB": {"L*": 84, "a*": -1, "b*": 2, "C*": 2}, "sunlight_absorbed_by_an_opaque_piece_percent": 34, "daylight_through_a_10_nm_film_percent": 13, "absorption_of_a_small_sphere_in_water_um2_per_um3": {"400 to 700 nm": 11, "700 to 1350 nm": 2.6}, "mean_interband_ε2_from_800_to_2500_nm": 63}, "ground_state": {"method": "r²SCAN", "program": "dft", "energy_above_hull_meV_per_atom": 62, "magnetic_order": "ferromagnetic", "kind_of_order_is_decided_in_this_method": false}, "notes_on_the_results": {"notes": ["The mean ε₁ first rises through zero at 0.68 eV, but with an ε₂ of 68 that is too damped to count as a plasmon. The lowest zero that is sharp, or has little loss, is the plasmon at 20.89 eV.", "The mean ε₂ of the transitions between bands is already over 1 at 0.3 eV, the lowest energy that is looked at, so no onset is given. A clear window, in which it stays under 1 just above the plasmon, is looked for only where the plasmon lies under 5 eV.", "The absorption of a small sphere of it in water has no strong, clear peak between 0.5 and 5 eV, but rises to 43 μm² per μm³ by 5 eV. The sphere's plasmon needs ε₁ near −3.5 and a small ε₂.", "The remaining notes are on the crystal's structure and ground state.", "The magnetic order is undecided, since the lowest states are too close to rank with confidence."]}, "run_times": {"this_property": ["r²SCAN single point with independent-particle optics (8 atoms, 864 k-points, 126 bands, k·p interpolation between the k-points, spin-polarised): 2.0 min on 4 vCPUs (AMD EPYC)."]}}